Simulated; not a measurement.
{"formula": "BaMg(CO3)2", "space_group": "R-3c", "property": "orbital make-up of the electronic states", "method": {"name": "r²SCAN, with Löwdin's projections of the states", "program": "our DFT code", "known_error": "In our tests on 61 crystals, our DFT code and VASP agreed within 0.05 eV on a centre and 1 point on a share nine times in ten, but another choice of orbitals often changes a share by 10 to 60% of itself, and typically moves a centre by 0.1 eV, or by 0.3 for an early metal's d and 0.7 for a metal's p."}, "notes": ["Our DFT code projects the states on free atoms' orbitals, made orthogonal by Löwdin's method, and our own script averages over energy, so counts and shares are approximate.", "A shell's centre is the mean energy of the middle 80% of its filled states, over all its element's atoms, and its marks are the means around their 10% and 90% points. Its count includes its share of the bonds, so a formally empty shell has one too.", "What a shell has below the lowest energy that is counted, as in the 2s bands of N, O and F, is left out, so its count can be short.", "Energies are from the valence-band top, and states are counted down to −12 eV, or −17 for Ba 5p. A shell may have gaps between its marks, so its centre is a mean and needn't be a level. Weight in a distant band can pull a mark far out, and the centre too.", "The shares of the highest filled and the lowest empty state are means over any states that are degenerate with them. Those within 0.3 eV can differ, since a flatter band nearby can outweigh that state.", "The rest of the states lies in shells that aren't named, such as most elements' outer s, or in no orbital, as between the atoms. Most metals' empty p shells aren't projected on, so their neighbours' counts and shares take in part of that weight.", "The empty d shell of Ba is projected on for the shares, and not for the counts.", "The d shell of Ba is wide enough to take in part of the neighbours' states, so its weight in the filled states can be too high.", "These states are calculated without spin–orbit coupling, which would split Ba 5p.", "The remaining notes are on the crystal's structure and ground state.", "The gap in r²SCAN is typically 20 to 30% too narrow, by our tests."], "values": {"filled_shells": {"Ba 5p": {"electrons_per_atom": 6.0, "centre_eV": -10.8, "lower_mark_eV": -10.9, "upper_mark_eV": -9.6}, "C 2p": {"electrons_per_atom": 1.4, "centre_eV": -6.15, "lower_mark_eV": -7.0, "upper_mark_eV": -5.7}, "O 2p": {"electrons_per_atom": 4.9, "centre_eV": -3.32, "lower_mark_eV": -7.4, "upper_mark_eV": -0.8}}, "shares_within_0.3_eV_of_the_valence_band_top_percent": {"O 2p": 98, "the rest": 2}, "shares_within_0.3_eV_of_the_conduction_band_bottom_percent": {"Ba 5d": 36, "C 2p": 35, "O 2p": 17, "the rest": 11}, "shares_of_the_highest_filled_state_percent": {"O 2p": 98, "the rest": 2}, "shares_of_the_lowest_empty_state_percent": {"Ba 5d": 59, "C 2p": 27, "O 2p": 9, "the rest": 6}}, "structure": {"cell": {"a": 5.025, "c": 33.491}, "sites": [["Ba", "6a", 0, 0, 0.25], ["Mg", "6b", 0, 0, 0], ["C", "12c", 0, 0, 0.1306], ["O", "36f", 0.0418, 0.482, 0.2962]], "relaxed_in": "r²SCAN", "starting_structure": "a calculated one from the Materials Project"}, "ground_state": {"method": "r²SCAN", "program": "our DFT code", "energy_above_hull_meV_per_atom": 1, "magnetic_order": "none"}, "notes_on_the_results": {"notes": ["The highest energy at which Ba 5p holds most of the states is −10.68 eV, and the next band begins 1.40 eV above that."]}, "run_times": {"this_property": ["Our DFT code, r²SCAN single point with density of states, 2 runs (20 atoms, 6×6×6 k-mesh, 13×13×13 k-mesh for the density of states): 25 to 38 s each on 16 vCPUs (AMD EPYC).", "Of these, the runs added for the analysis of the shells (methods run: r²SCAN) used 10 vCPU-minutes.", "Of these, the runs added for the analysis of the band edges (methods run: r²SCAN) used 6.7 vCPU-minutes.", "A calculation may also rest on runs that weren't added for it."]}}